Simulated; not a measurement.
{"formula": "Sc8Co2Al", "space_group": "C2/m", "property": "plasma frequency and Fermi velocity", "method": {"name": "r²SCAN", "program": "The DFT code and BoltzTraP2 26.3.1", "known_error": "In our tests on 28 metals, its plasma frequencies missed the measured ones by 13% in the median and were mostly too high, most of all in the magnets Fe and FeSn, at 1.7 and 2.6 times the measured."}, "notes": ["BoltzTraP2 interpolated the bands from 2710 irreducible k-points. The sums over the Fermi surface are at 300 K, without spin–orbit coupling. The plasma frequency is Drude's, unscreened. All electrons are taken to have one mean free path λ, which isn't calculated. Correlations that make electrons heavier are left out.", "These are the figures of the magnetic order that is given, and can change much with that order.", "The remaining notes are on the crystal's structure and ground state.", "r²SCAN puts the magnetic metals Cr, Fe and Co too low in energy beside many of their compounds, so one that has been made can seem unstable, most of all where that element is among its competing phases.", "r²SCAN can give a metal moments that are too large, or that the real one lacks, and can choose the wrong order."], "caution": "The crystal's structure or ground state is in some doubt; see the notes after the results.", "values": {"plasma_frequency_eV": 1.58, "rms_fermi_velocity_1e5_m_per_s": 1.56, "resistivity_times_mean_free_path_1e-16_ohm_m2": 34.7, "lowest_plasma_frequency_eV": 1.02, "highest_plasma_frequency_eV": 1.94, "resistivity_times_mean_free_path_along_best_axis_1e-16_ohm_m2": 23.9, "resistivity_times_mean_free_path_along_worst_axis_1e-16_ohm_m2": 76.5}, "structure": {"cell": {"a": 8.179, "b": 12.222, "c": 4.763, "beta": 103.21}, "sites": [["Sc", "4g", 0, 0.2495, 0], ["Sc", "4i", 0.3811, 0, 0.1954], ["Sc", "8j", 0.1941, 0.131, 0.5748], ["Co", "4h", 0, 0.3121, 0.5], ["Al", "2a", 0, 0, 0]], "relaxed_in": "r²SCAN", "starting_structure": "a calculated one from the Alexandria database"}, "ground_state": {"method": "r²SCAN", "program": "dft", "energy_above_hull_meV_per_atom": 98, "magnetic_order": "antiferromagnetic", "kind_of_order_is_decided_in_this_method": false}, "notes_on_the_results": {"notes": ["The plasma frequency is 1.94 eV at 10° from c, 1.63 at 10° from the normal to the bc plane and 1.02 along b, with a root mean square of 1.58. On their own k-mesh, these sums have 0.82 states per eV and atom at the Fermi level.", "The resistivity times λ is 23.9 × 10⁻¹⁶ Ω m² at 6° from c, 31.7 at 6° from the normal to the bc plane and 76.5 along b, with a harmonic mean of 34.7.", "The remaining notes are on the crystal's structure and ground state.", "The magnetic order is undecided, since the lowest states are too close to rank with confidence."]}, "run_times": {"this_property": ["r²SCAN single point with band energies, 17 runs (22 atoms, 192 k-points, spin-polarised): from 81 s (bands at 326 k-points) to 7.4 min (bands at 320 k-points) on 16 vCPUs, summing to 52 min.", "BoltzTraP2, band interpolation and Boltzmann transport, 5 runs (22 atoms, 28 bands): from 8 s (62 irreducible k-points) to 79 s (2,710 irreducible k-points) on 4 vCPUs (AMD EPYC), summing to 2.1 min.", "Together these used 14 vCPU-hours."]}}